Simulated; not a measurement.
{"formula": "LaAuSb2", "space_group": "P4/nmm", "property": "electron–phonon coupling and superconductivity", "method": {"name": "Harmonic phonons and their coupling to the electrons by linear response in PBEsol, with spin–orbit coupling, and then the isotropic Eliashberg equations, with an assumed μ* of 0.13, the conventional value (arXiv:cond-mat/9604124), which we take at the phonons' root mean square energy", "program": "our DFT code", "known_error": "In our tests on 11 heavy superconductors it gave 0.4 to 3.4 times the measured transition temperatures, and typically 0.8 times."}, "notes": ["The mesh of phonons stands for a supercell 13 Å wide. The electrons' smearing of 0.4 eV, with which the phonons were calculated, can hide a weak charge-density wave. For the sums over the Fermi surface, the phonons and their coupling were interpolated onto a much denser mesh.", "Our own script gets the gap at 0 K, which is Δ and not 2Δ, from the isotropic transition by Mitrović's fit, the coherence length from that gap, and the penetration depth from λ and the plasma energy, as means over directions for a crystal without defects.", "It's in PBEsol since we don't run r²SCAN's linear response with spin–orbit coupling.", "The remaining notes are on the crystal's structure and ground state.", "Only estimates put some other structures of this formula higher, so one may still be lower. They rest partly on a stored DFT result in VASP's r²SCAN+rVV10, shifted by a fit to the scale of our DFT code's r²SCAN+rVV10, and partly on a structure that a learned potential relaxed, and DFT didn't."], "caution": "Some of these results are doubtful; see the notes after them.", "structure": {"origin_choice": 2, "cell": {"a": 4.436, "c": 10.594}, "sites": [["La", "2c", 0.25, 0.25, 0.2545], ["Au", "2a", 0.75, 0.25, 0], ["Sb", "2b", 0.75, 0.25, 0.5], ["Sb", "2c", 0.25, 0.25, 0.8319]], "relaxed_in": "r²SCAN+rVV10", "starting_structure": "a measured one from the Crystallography Open Database"}, "values": {"electron_phonon_coupling_lambda": 0.48, "lambda_by_the_element_that_moves": {"La": 0.12, "Au": 0.13, "Sb": 0.24}, "three_lowest_branches_share_of_lambda_percent": 19, "most_strongly_coupled_share_of_the_zone_that_gives_half_of_lambda_percent": 35, "superconducting_temperature_K": 0.55, "superconducting_temperature_at_other_mu_star_K": {"0.10": 1.0, "0.16": 0.27}, "superconducting_temperature_anisotropic_K": 0.78, "superconducting_temperature_by_mcmillans_formula_K": 0.66, "superconducting_temperature_by_allen_and_dynes_formula_K": 0.67, "superconducting_gap_meV": 0.084, "london_penetration_depth_nm": 60, "coherence_length_nm": 1000, "sommerfeld_coefficient_with_phonon_enhancement_mJ_per_K2_per_mol_of_formula_units": 6.1, "states_of_both_spins_at_fermi_level_per_eV_per_atom": 0.43, "plasma_energy_eV": 4.0, "root_mean_square_fermi_speed_1e6_m_per_s": 0.6, "coupling_weighted_logarithmic_mean_phonon_energy_meV": 9.2, "coupling_weighted_root_mean_square_phonon_energy_meV": 12, "lambda_times_mean_square_phonon_energy_meV2": 64, "phonon_energy_below_which_half_of_lambda_lies_meV": 11, "highest_phonon_energy_meV": 20}, "measured": ["The measured superconducting critical temperature is 0.64 K, in the charge-density-wave state, by resistivity, specific heat and susceptibility (Du et al., Physical Review B, 2020)."], "ground_state": {"method": "r²SCAN+rVV10", "program": "our DFT code", "energy_above_hull_meV_per_atom": 30, "magnetic_order": "none"}, "notes_on_the_results": {"notes": ["The values aren't for the structure given, but for the one to which it relaxes again in PBEsol without dispersion forces or spin–orbit coupling, where its volume is 2.9% smaller and its cell's proportions change by 3%.", "The density of states is averaged over much less than 0.1 eV, and a mean over that range differs from it.", "The anisotropic transition temperature is from equations that let the gap vary over the Fermi surface, and follow the density of states away from the Fermi level. At a quarter of that temperature, the middle 90% of the states at the Fermi level have gaps of 0.078 to 0.160 meV, a spread of 77% of their mean. With a transition under 1 K, that spread is unsure, and isn't among the values.", "With an eighth of the points on the mesh for the Fermi surface, λ comes out 6% higher, and the transition 0.2 K higher. That is usually mostly the coarser mesh's own error, and no error bar. The full mesh's density of states is within 3% of the converged one. The phonons' own mesh wasn't refined. At q = (0, 0, 0.5), q = (0.5, 0, 0.5) and q = (0.5, 0.5, 0.5) in the reciprocal axes of the cell that is given, where a distortion would double the primitive cell, the phonons are merely interpolated, so an instability there could be missed.", "The Fermi level lies on a narrow peak, where the density of states is 31% above its mean over about 0.2 eV either way. The smeared phonons don't feel that peak, and scattering would wash it out, so λ may be too high."]}, "run_times": {"this_property": ["Our DFT code, PBEsol single point, 2 runs (8 atoms): 5 s (75 k-points) and 20 s (432 k-points) on 4 vCPUs (Intel Xeon).", "Our DFT code, PBEsol relaxation (8 atoms, 196 k-points, 5 steps): 16 s on 4 vCPUs (Intel Xeon).", "Our DFT code, PBEsol+SOC DFPT electron–phonon coupling with its ground state, Boltzmann resistivity and Eliashberg equations (8 atoms, 216 k-points, 8-point q-mesh, 4,096-point fine k- and q-mesh): 75 min on 60 vCPUs (Intel Xeon).", "Together these used 75 vCPU-hours."]}}